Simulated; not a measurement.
{"step": "Cu(P(CH3)3)(Cp)* → Cu(P(CH3)3)* + (Cp)*", "covered_by": "CH3CH(CH2)CH3*, 5 in the cell, or 2.7 a nm²", "abbreviations": {"CH3CH(CH2)CH3": "isobutyl, C4H9", "Cp": "cyclopentadienyl, C5H5"}, "face": "θ-CuAl₂(001)", "about": "Part of a network of reactions for the thermal atomic layer deposition of CuAl2 on itself. The slab was cut from the crystal at rev-vdW-DF2's lattice (a = 6.044, c = 4.870 Å), and is 7.1 Å thick, with its lowest 55% of atoms held and Al outermost. In rev-vdW-DF2 it had the lowest surface energy of 29 endings of 9 low-index faces that aren't polar, each in its smallest cell, at chemical potentials midway between those of the film's equilibria with its two neighbouring solids. In rev-vdW-DF2's tests of this slab with Cl, CO and an adatom, a finer k-mesh than the energies' moved an energy of adsorption by up to 0.07 eV (5.8%), a wider cell (where the site was the same) by 0.02 eV (1.8%), and more held layers by 0.10 eV (8.0%), where the percentages are of those energies' mean size. The film is taken to be this form of the crystal, though it may grow in another, or be amorphous.", "method": "Plane-wave PAW DFT in our DFT code. rev-vdW-DF2 made the structures and vibrations, from starts that learned potentials proposed, and r²SCAN+rVV10, optB88-vdW and RPBE are single points on those structures. optB88-vdW is close kin to rev-vdW-DF2, so their agreement shows little. RPBE has no dispersion, so it binds large fragments too weakly, to the slab and to each other. A star marks what is adsorbed. Energies are electronic, with no zero-point energy unless they say so. PET-MAD ran with D3 dispersion. The slab is Al80Cu30, with its lowest 60 atoms held, in a cell of 1.83 nm² by 27.5 Å, with a dipole correction. Its k-mesh is 2×2 shifted for structures and 3×3 for energies, which are extrapolated from a Gaussian smearing of 0.2 eV. Each energy had a search for lower electronic states. rev-vdW-DF2's also tested for a magnet, and the other methods have spin only where it found one. In a bond or a structure the slab's atoms are marked (s) and the layer's (l), and z is from the slab's highest atom under the layer alone. Atoms count as bonded within 1.22 times the sum of their covalent radii plus 0.1 Å, and hollows of different stacking aren't told apart. Wavenumbers are with the slab held still, so by the reduced mass the stretch of a bond to one of its atoms is too low, by up to about half where that atom is much the lighter. The layer is held still too, so the stretch of a heavy atom's bond to one of its light atoms can be several times too low. The layer's copies are spectators, and whatever the equation names is added to them. Every structure has that same count, which stay whole on the slab but are arranged anew, and its energy is taken against the layer alone, as its own search arranged it, which needn't be the lowest way. What is added can squeeze the spectators into the rest of a small cell, which can cost more than on a wide face at this coverage. Only a metal atom that is added, bare or in a complex, may bond to spectators, and not if one of its ligands is their like. Any other bond to one counts as another species, and so as another step. Whether such a layer would form, or last at a process's temperature, isn't tested here. Each reactant and product is at its lowest found, in a cell of its own with the whole layer. But Cu(P(CH3)3)(Cp)* was sought by landing the free molecule, so a lower form may lie behind a barrier. A path may pass through such a form, and the values still count from the given one.", "the_layer_alone_in_rev-vdW-DF2": {"copies_by_their_bonds": {"C to 1 Al": 5}}, "search": "The learned potential PET-MAD began 32 scans, tried tops in 64 further arrangements of the spectators, and refined the lowest. DFT tried 2 of its lowest paths, and a lower one may exist. Moves between sites, of the spectators too, are taken to be faster than the step.", "known_errors": ["Against 15 barriers of small molecules on Ru, Rh, Ir and NiAl, derived from measurements (three are those of functionals that match molecular beams, one of them RPBE), the mean absolute error was 0.41 eV (46% of the mean size) in rev-vdW-DF2, 0.50 (55%) in r²SCAN+rVV10, 0.35 (39%) in optB88-vdW and 0.16 (18%) in RPBE. On average rev-vdW-DF2 put the 7 from the gas 0.56 eV (77%) too low, the 5 splittings on the surface 0.29 eV (31%) too low and the 3 recombinations 0.28 eV (22%) too high. In rev-vdW-DF2, 29 differences between them of over 0.2 eV (0.87 on average) were 58% off, and 86% had the right sign. So rev-vdW-DF2 missed our pass mark (0.2 eV and 25%, with differences under 50% off and 85% right in sign). RPBE met it. Trends between faces are barely tested. No measured case had a halogen, a precursor or a large ligand, or was on Mo or a silicide.", "In all 26 whole reactions that were checked against tabulated enthalpies (of metal halides, carbonyls and RuO₄), all four methods put the way from the gaseous precursor to the film too far uphill, by a mean 1.6 to 1.9 eV a molecule (47% to 57% of the mean size). Their spread doesn't show this error, and how it's shared among the steps is unknown.", "That check is of clean faces. Among spectators only two values were checked, water's binding among O on Ru and CO's barrier to burning among O on Rh (with 0.44 of a layer, against the measured 0.5), and the mean absolute error was 0.18 eV (20% of the mean size) in rev-vdW-DF2, 0.33 (37%) in r²SCAN+rVV10, 0.18 (21%) in optB88-vdW and 0.27 (30%) in RPBE. These are too few for a pass.", "A lower arrangement may exist. A fragment that is no step's reactant has seldom had such a start.", "Of 161 random states and tops on covered faces, a search twice as long from another seed found one lower by over 0.1 eV for 29 (18%), by 1.12 eV at most, and only a higher one for 25. It found one for 1 of the 2 that had none.", "In 14 random cases with no spin in the narrower cells, VASP's r²SCAN+rVV10 gave the saddles' heights over their two ends within 0.008 eV of this program's on average (1.0% of their mean size), and 0.04 eV at worst."], "outcome": "The top is a saddle that was converged on DFT's forces, with a negative curvature along its mode. DFT relaxations from its two sides gave the structures before and after it. Those could stop at 0.05 eV/Å, so either may be a shelf and no true minimum.", "top_above_the_reactants_eV": {"covered": {"rev-vdW-DF2": 0.17, "r²SCAN+rVV10": 0.27, "optB88-vdW": 0.12, "RPBE": 0.18, "range": "0.15 eV, 81% of their mean size (0.15 eV without RPBE)"}, "clean": {"rev-vdW-DF2": 0.04, "r²SCAN+rVV10": 0.06, "optB88-vdW": 0.03, "RPBE": 0.01}}, "top_above_the_free_molecule_eV": {"covered": {"rev-vdW-DF2": -1.67, "r²SCAN+rVV10": -1.94, "optB88-vdW": -1.97, "RPBE": 1.18, "range": "3.15 eV, 186% of their mean size (0.30 eV without RPBE)", "signs": "differ, but only by RPBE's"}, "clean": {"rev-vdW-DF2": -1.73, "r²SCAN+rVV10": -1.72, "optB88-vdW": -1.91, "RPBE": -0.46}}, "rise_of_the_top_from_the_clean_face_eV": {"rev-vdW-DF2": 0.06, "r²SCAN+rVV10": -0.21, "optB88-vdW": -0.06, "RPBE": 1.64, "range": "1.85 eV, 376% of their mean size (0.27 eV without RPBE)", "signs": "differ"}, "entrance": "PET-MAD pressed the molecule through the layer onto the slab and lifted it off in several ways, and DFT relaxed only the highest point of the lowest one or two, with the height of its centre held and springs that keep its bonds from stretching far, which can raise it. A point whose layer then moved by over 0.8 Å is passed over, so the easiest way in may be lower. It lay 6.7 Å from the slab, and at -0.19 eV against the free molecule in rev-vdW-DF2. So no clear barrier over the gas was seen, but the potential may hide one further in. The layer moved by up to 0.6 Å in that relaxation, so a point further in may lie higher.", "rates": {"about": "By transition-state theory, at kT/h over the highest in free energy of the top and the two sides, with no tunnelling, diffusion or count of equivalent paths. Where two fragments meet, a constant is per site, and is to be multiplied by both coverages. The adsorbate's atoms vibrate harmonically on a rigid slab, with imaginary modes and those under 50 cm⁻¹ raised to that, which understates the entropy of what is loosely bound. They leave out the layer's own vibrations and the entropy of its arrangements. The products apart have no energy here, so no rise to them is counted.", "°C": [200, 300, 400], "forward": {"rev-vdW-DF2_zero_point_change_to_the_top_eV": 0.0, "rev-vdW-DF2_prefactor_over_the_top_at_300_°C_per_s": "2.9e+12", "log10_rate_constant_per_s": {"rev-vdW-DF2": [10.6, 11.0, 11.2], "r²SCAN+rVV10": [9.5, 10.0, 10.4], "optB88-vdW": [11.1, 11.3, 11.5], "RPBE": [10.5, 10.8, 11.1], "range": [1.6, 1.3, 1.1], "range_without_RPBE": [1.6, 1.3, 1.1]}}, "from_the_gas": {"about": "Of an ideal gas that is trapped at every collision, and then either leaves or takes this step, on 15 sites a nm². It assumes a free way to where the path begins, which may be a ready hole in the layer, so the real chance may be orders of magnitude lower.", "collisions_per_site_and_s_at_10_Pa": [5600.0, 5100.0, 4700.0], "log10_chance_per_collision_if_the_way_in_is_free": {"rev-vdW-DF2": [0.0, 0.0, 0.0], "r²SCAN+rVV10": [0.0, 0.0, 0.0], "optB88-vdW": [0.0, 0.0, 0.0], "RPBE": [-20.5, -18.2, -16.6], "range": [20.5, 18.2, 16.6], "range_without_RPBE": [0.0, 0.0, 0.0]}}}, "in_rev-vdW-DF2": {"apart": {"Cu(P(CH3)3)(Cp)*": "Cu to 2 Al and 1 Cu; C to 1 Al (×3)"}, "along_the_path": {"before": {"eV_against_the_top_on_the_structures_mesh": -0.11, "parting_Cu1–C19_Å": 2.37, "bonded": "Cu to 2 Al and 1 Cu; C to 1 Al (×3)"}, "top": {"eV_against_the_top_on_the_structures_mesh": 0.0, "parting_Cu1–C19_Å": 2.86, "bonded": "Cu to 3 Al and 1 Cu; C to 1 Al (×3)"}, "after": {"eV_against_the_top_on_the_structures_mesh": -0.01, "parting_Cu1–C19_Å": 3.22, "bonded": "Cu to 3 Al and 1 Cu; C to 1 Al (×3)"}}, "at_the_top": {"bonds_to_the_slab_Å": {"Cu1–Al(s)": [2.38, 2.42, 2.89], "Cu1–Cu(s)": [2.62], "C15–Al(s)": [2.02], "C17–Al(s)": [2.08], "C23–Al(s)": [2.04]}, "own_bonds_Å": {"Cu1–P6": 2.26, "C2–P6": 1.84, "P6–C7": 1.84, "P6–C11": 1.83, "C15–C17": 1.55, "C17–C19": 1.48, "C19–C21": 1.37, "C15–C23": 1.55, "C21–C23": 1.48}, "bader_charge_e": -2.12, "bader_charges_e": {"Cu1": -0.47, "C2": -0.52, "P6": 1.53, "C7": -0.53, "C11": -0.54, "C15": -0.61, "C17": -0.53, "C19": -0.08, "C21": -0.09, "C23": -0.57}, "work_function_eV": {"the_layer_alone": 4.11, "with_it": 3.68}, "wavenumbers_cm-1": "3 58 70 82 103 132 140 157 169 175 191 206 213 219 232 236 260 260 328 334 358 535 577 646 693 703 707 713 769 774 820 824 843 866 884 908 926 928 932 969 989 1008 1037 1076 1142 1214 1232 1262 1266 1286 1306 1390 1392 1401 1405 1416 1423 1479 2863 2927 2934 2941 2964 2984 3003 3017 3022 3027 3029 3041 3086 3106", "to_the_nearest_spectators_Å": ["H16–H(l) 2.12", "H24–H(l) 2.23", "H20–H(l) 2.25"], "structure_Å": "Cu1 0.00 0.00 0.90; C2 -1.00 -0.26 4.33; H3 -0.07 -0.79 4.57; H4 -1.30 0.34 5.20; H5 -1.78 -1.00 4.11; P6 -0.74 0.83 2.87; C7 0.46 2.06 3.53; H8 1.41 1.56 3.79; H9 0.67 2.81 2.77; H10 0.06 2.55 4.43; C11 -2.30 1.79 2.83; H12 -2.54 2.19 3.83; H13 -3.12 1.14 2.48; H14 -2.20 2.63 2.13; C15 3.01 -3.28 1.32; H16 3.48 -3.80 2.18; C17 3.22 -1.76 1.52; H18 4.21 -1.50 1.93; C19 2.06 -1.35 2.34; H20 2.02 -0.42 2.91; C21 1.07 -2.29 2.29; H22 0.09 -2.22 2.77; C23 1.47 -3.42 1.43; H24 1.12 -4.41 1.77; Cu(s) 0.86 -0.84 -1.42; Al(s) -1.36 2.07 -0.59; Al(s) 1.38 1.47 -0.36; Al(s) -1.53 -1.13 -0.59; Al(s) 3.86 -4.02 -0.35; Al(s) 3.18 -0.80 -0.32; Al(s) 0.60 -3.11 -0.39; H(l) 3.16 -5.88 1.92; H(l) 0.47 -6.46 2.36; H(l) 3.51 1.14 2.24"}}, "notes": ["In RPBE the reactant lies above the free molecule at this structure, so barriers and rates from that state mean little there."], "doubts": ["Some of these results are doubtful; see the notes after them."], "notes_on_the_results": {"doubts": ["Cu(P(CH3)3)(Cp)*, with the layer, moves an atom of the slab by about 0.8 Å, so it doesn't simply lie on the face as that was cut.", "Cu(P(CH3)3)(Cp)* is 0.23 eV higher in rev-vdW-DF2 in the lowest pose found with no bond past the usual limit.", "On a rigid slab the saddle has no imaginary mode, so its lowest one is left out of the rates.", "The top, with the layer, moves an atom of the slab by about 0.77 Å, so it doesn't simply lie on the face as that was cut."]}, "run_times": ["a search for a fragment's layers with the learned potential PET-MAD (266 atoms): 10,090 s on 16 vCPUs (AMD EPYC).", "anneals by molecular dynamics, and relaxations with a learned potential, and not DFT (175 atoms): 129 s on one shared H100.", "relaxations with a learned potential, and not DFT (175 atoms): 1 s on one shared H100.", "rev-vdW-DF2 relaxation of a slab in our DFT code, 5 runs (175 atoms): 218 to 525 s each on 16 vCPUs (AMD EPYC, Intel Xeon).", "rev-vdW-DF2 single point on a slab in our DFT code, with a search for lower electronic states, 3 runs (175 to 199 atoms): 88 to 397 s each on 16 vCPUs (AMD EPYC).", "a search for a fragment's poses with the learned potential PET-MAD (134 atoms): 1,659 s on 16 vCPUs (Intel Xeon).", "a search for a step's saddles with the learned potential PET-MAD, 2 runs (134 to 199 atoms): 1,761 to 2,935 s each on 16 vCPUs (AMD EPYC).", "a search for a fragment's poses among spectators with the learned potential PET-MAD (199 atoms): 4,757 s on 16 vCPUs (Intel Xeon).", "rev-vdW-DF2 search for a saddle and its ends in our DFT code, with the learned potential PET-MAD choosing the steps, 3 runs (199 atoms): 1,042 to 1,180 s each on 16 vCPUs (AMD EPYC, Intel Xeon).", "r²SCAN+rVV10 single point on a slab in our DFT code, with a search for lower electronic states, 2 runs (175 to 199 atoms): 324 to 352 s each on 16 vCPUs (AMD EPYC).", "optB88-vdW single point on a slab in our DFT code, with a search for lower electronic states, 2 runs (175 to 199 atoms): 113 to 151 s each on 16 vCPUs (AMD EPYC, Intel Xeon).", "RPBE single point on a slab in our DFT code, with a search for lower electronic states, 2 runs (175 to 199 atoms): 71 to 97 s each on 16 vCPUs (AMD EPYC).", "rev-vdW-DF2 force constants of an adsorbate by finite differences in our DFT code, 4 runs (199 atoms): 984 to 3,404 s each on 16 vCPUs (AMD EPYC, Intel Xeon)."]}